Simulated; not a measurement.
{"formula": "SrIr2O6", "space_group": "P-31m", "property": "magnetic ordering temperature, exchange couplings and magnons", "method": {"name": "r²SCAN linear response, with a classical Monte Carlo", "program": "The DFT code and UppASD 6.0.2"}, "notes": ["These values belong to the calculated collinear order, which may well not be the real one, and another order would have others.", "The spins are turned slightly, with all the electrons free to relax, and the energy is mapped on E = −Σ J e·e over pairs of unit vectors, so a positive J favours parallel spins.", "The Curie–Weiss temperature is much rougher than an ordering temperature, and can have the wrong sign where couplings compete.", "A coupling's neighbours are the number of such pairs that an atom of its first site has, on average.", "With the same couplings, quantum spins S would have mean-field and Curie–Weiss temperatures (S + 1)/S times as large as these classical ones.", "The values leave out spin–orbit coupling.", "The remaining notes are on the crystal's structure and ground state.", "The ground state's two gaps alone don't show whether spin–orbit coupling has inverted the bands.", "With spin–orbit coupling a gap in r²SCAN is usually too narrow, unless the bands are inverted, so it needn't be nearer the real one than the gap without.", "The magnetic orders were compared without spin–orbit coupling, which is strong on Ir, and can change which is lowest.", "r²SCAN can choose the wrong magnetic order, or give one to a crystal that really has none."], "caution": "Some of these results are doubtful; see the notes after them.", "values": {"neel_temperature_K": 145, "mean_field_temperature_K": 394, "curie_weiss_temperature_K": 78, "model_keeps_the_order": null, "magnon_bandwidth_meV": null, "mean_spins_with_what_they_induce_μB": {"Ir": 1.73}, "chief_couplings": [{"pair": "Ir–Ir", "distance_Å": 3.03, "neighbours": 2, "spins": "parallel", "J_meV": 48.3}, {"pair": "Ir–Ir", "distance_Å": 3.03, "neighbours": 1, "spins": "opposed", "J_meV": 5.9}, {"pair": "Ir–Ir", "distance_Å": 5.25, "neighbours": 2, "spins": "parallel", "J_meV": -24.1}, {"pair": "Ir–Ir", "distance_Å": 5.25, "neighbours": 4, "spins": "opposed", "J_meV": 0.8}, {"pair": "Ir–Ir", "distance_Å": 6.06, "neighbours": 2, "spins": "opposed", "J_meV": -28.7}, {"pair": "Ir–Ir", "distance_Å": 6.06, "neighbours": 1, "spins": "opposed", "J_meV": -0.2}, {"pair": "Ir–Ir", "distance_Å": 6.11, "neighbours": 2, "spins": "parallel", "J_meV": -0.7}, {"pair": "Ir–Ir", "distance_Å": 6.11, "neighbours": 4, "spins": "half opposed", "J_meV": -0.2}, {"pair": "Ir–Ir", "distance_Å": 8.01, "neighbours": 2, "spins": "parallel", "J_meV": 7.9}, {"pair": "Ir–Ir", "distance_Å": 8.01, "neighbours": 4, "spins": "half opposed", "J_meV": 0.2}, {"pair": "Ir–Ir", "distance_Å": 9.09, "neighbours": 4, "spins": "opposed", "J_meV": 5.0}, {"pair": "Ir–Ir", "distance_Å": 9.09, "neighbours": 2, "spins": "parallel", "J_meV": -0.1}, {"pair": "Ir–Ir", "distance_Å": 10.49, "neighbours": 2, "spins": "parallel", "J_meV": -4.5}, {"pair": "Ir–Ir", "distance_Å": 10.49, "neighbours": 4, "spins": "parallel", "J_meV": 0.1}]}, "structure": {"cell": {"a": 5.246, "c": 5.305}, "sites": [["Sr", "1a", 0, 0, 0], ["Ir", "2d", "1/3", "2/3", 0.5], ["O", "6k", 0.3708, 0, 0.3025]], "relaxed_in": "r²SCAN", "starting_structure": "a calculated one, made by putting other elements into a structure from the Materials Project or the Crystallography Open Database and relaxing it with the learned potential PET-OMat"}, "ground_state": {"method": "r²SCAN", "program": "dft", "energy_above_hull_meV_per_atom": 13, "magnetic_order": "antiferromagnetic", "kind_of_order_is_decided_in_this_method": false}, "notes_on_the_results": {"notes": ["In this calculation it is an insulator, with a gap of 0.35 eV. That is judged on a k-mesh, between whose points so narrow a gap may close. The moment on O (0.29 μB) counts as induced, and not as a spin. Induced moments are by Hirshfeld's partitioning.", "All of one atom's couplings add up to: Ir +95.9 meV. In such a sum each counts as positive where it favours this order. The model fades them out between 7 and 14 Å, and each sum is of the faded ones, though the chief couplings are given whole. Pairs that the crystal's symmetry relates have different couplings in this order, which no Heisenberg model on a rigid lattice would give. One cause may be that the order strains the cell, so that the pairs' lengths differ from those listed by up to 0.14 Å. The couplings are therefore averaged, and then add up to: Ir +101 meV. In the model, parallel spins lie 40 meV per spin above this order, with the structure held.", "Cooled in UppASD, the model ends in a collinear state that may be only another domain of the calculated order, 0.39 meV per spin below this order. That gain is 0.8% of the cooled state's energy. In that state the Ir–Ir pairs at 6.11 Å that are parallel in this order have a mean cosine of −1.00, and the Ir–Ir pairs at 7.46 Å that are opposed in this order have a mean cosine of +1.00. That is for the averaged couplings. With those that were calculated, a small turn lowers this order's energy.", "In a classical Monte Carlo (UppASD) the cooled state orders at 145 K, against 394 K in mean field. That state may not be the calculated order, but is nearly level with it and has no net moment either, so its temperatures are taken for the crystal's. In one direction its order has next to no stiffness, since its layers or chains are hardly coupled or since couplings cancel, and a lone layer or chain of such spins never quite orders. So the Monte Carlo's figure is only an estimate: the temperature at which the order spreads across the finite sample that was simulated, or across one of its layers. Whether and where the real crystal orders would depend on its anisotropy and on quantum fluctuations, which are left out. Couplings that oppose this order cancel 42% of those that favour it. The Monte Carlo's figure is sensitive to errors in that share.", "The response is on a k-mesh of 126 points, with a smearing of 0.05 eV.", "Moments on 4d and 5d elements, here Ir, often shrink when they're turned far, which this model leaves out.", "The remaining notes are on the crystal's structure and ground state.", "The magnetic order is undecided, since the states that were compared may fill their orbitals differently.", "In its magnetic order, a distortion strains the crystal by up to 1.7% and shifts atoms by up to 0.04 Å, which is averaged out in the structure that is given.", "Without a U, the gap in r²SCAN of a compound with moments on an open d shell can be several times too narrow.", "By the formula's charges, its Ir has four 5d electrons, and in an octahedron spin–orbit coupling usually leaves such an ion with no moment (J = 0). So the real crystal may well have no moments on Ir, and no order of them. In our tests K₂OsBr₆ and Ba₂YIrO₆ kept their moments even with the coupling, though both are really non-magnetic (Warzanowski et al., doi:10.1103/PhysRevB.108.125120, 2023; and Hammerath et al., arXiv:1707.06027, 2017)."]}, "run_times": {"this_property": ["r²SCAN single point (18 atoms, 60 k-points, spin-polarised, light settings): 9 s on 16 vCPUs (AMD EPYC).", "r²SCAN single point with exchange couplings (18 atoms, 126 k-points, spin-polarised): 8.2 min on 16 vCPUs (Intel Xeon).", "UppASD, classical Heisenberg Monte Carlo temperature scan with the model's ground state (4 spins and 358 couplings per cell, supercells of some thousands of spins): 7.4 min on 2 vCPUs (AMD EPYC).", "Together these used 2.5 vCPU-hours."]}}